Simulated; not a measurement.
{"formula": "Pr5Si3", "space_group": "I4/mcm", "property": "Bader charges", "method": {"name": "r²SCAN, with Bader's analysis of the density", "program": "our DFT code", "known_error": "In our tests on ten compounds of lanthanides with 4f in the core, our DFT code's charge on the lanthanide was 0.03 to 0.08 e higher than VASP's, and no other element's differed by more."}, "notes": ["Sites are numbered by element in the order of the structure's list, and are given only where an element's atoms differ by 0.05 e or more.", "A Bader charge is not an oxidation state: in a salt it's usually smaller, and in an alloy it also counts how the atoms share the space.", "Our own script averages the atoms' charges, and gives any maximum of the density on a bond between two like atoms of a non-metal or metalloid to those atoms.", "Electrons between the atoms, as in an electride, count as an atom's unless the density has a maximum there.", "The remaining notes are on the crystal's structure and ground state.", "Pr is calculated as trivalent, with its 4f electrons held in the core, so their moment and levels are left out. Its PAW file is pslibrary's, regenerated with an added f projector that was set by agreement with VASP.", "r²SCAN can give a metal moments that are too large, or that the real one lacks, and can choose the wrong order."], "caution": "The crystal's structure or ground state is in some doubt; see the notes after the results.", "values": {"mean_charges_e": {"Pr": 1.08, "Si": -1.8}, "charges_of_unlike_sites_e": {"Si1": -2.07, "Si2": -1.66}, "mean_basin_volumes_Å3": {"Pr": 25.2, "Si": 30.9}}, "structure": {"cell": {"a": 7.902, "c": 14.034}, "sites": [["Pr", "4c", 0, 0, 0], ["Pr", "16l", 0.1779, 0.6779, 0.146], ["Si", "4a", 0, 0, 0.25], ["Si", "8h", 0.3871, 0.8871, 0]], "relaxed_in": "r²SCAN", "starting_structure": "a calculated one from the Materials Project"}, "ground_state": {"method": "r²SCAN", "program": "our DFT code", "energy_above_hull_meV_per_atom": 0, "magnetic_order_without_4f_moments": "ferromagnetic"}, "notes_on_the_results": {"notes": ["The remaining notes are on the crystal's structure and ground state.", "Learned potentials relaxed some other structures of this formula and put them higher, and DFT didn't calculate them, so one may still be lower."]}, "run_times": {"this_property": ["Our DFT code, r²SCAN single point with Bader charges (16 atoms, 200 k-points, spin-polarised): 49 s on 16 vCPUs (AMD EPYC)."]}}